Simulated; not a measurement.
{"formula": "KSmTe2", "space_group": "R-3m", "property": "Seebeck coefficient against doping and temperature", "of": {"carriers": "electrons"}, "method": {"name": "Boltzmann equation at a constant relaxation time, on r²SCAN's bands with spin–orbit coupling and without rVV10", "program": "VASP 6.6.1 and BoltzTraP2 26.3.1", "known_error": "In our only tests with gaps over 1 eV in r²SCAN, on three oxides and TiCoSb, whose gaps reach 2.2 eV, it fell short of all 14 measured coefficients, typically by a third. Our checks add no k-points between the lines that a note describes, so a value can occasionally be off by several times what they show, above all where many bands cross near an edge, as in a supercell."}, "notes": ["The bands are VASP's, with its own PAW files, since our DFT code can't give spin–orbit coupling with the PAW files that we made to hold 4f in the core. So their gap without the coupling can differ from the ground state's.", "Each mass is that of one parabolic band with as many electrons and the same conductivity or Seebeck coefficient.", "The values without an axis are for grains of all orientations side by side.", "While one sign of carrier conducts, the coefficient depends on how the relaxation time changes with energy, and not on its length. The second set of values has scattering in proportion to the density of states, which in doped crystals missed measurements by more, nearly always falling short, and sometimes had the wrong sign.", "The highest power factor is sought among the dopings of 10¹⁷ to 10²¹ per cm³ that give the coefficient the carriers' own sign, and leave the Fermi level within 0.5 eV of the gap.", "Doping only moves the Fermi level in the static crystal's bands, which is crude at 10²¹ per cm³. Phonon drag and polarons are left out, and whether the crystal can be so doped or so heated isn't calculated.", "The remaining notes are on the crystal's structure and ground state.", "Sm is calculated as trivalent, with its 4f electrons held in the core, so their moment and levels are left out. Its PAW file is pslibrary's, regenerated with an added f projector that was set by agreement with VASP.", "Sm's empty 4f level may really lie below the conduction band, and narrow the gap.", "The gap in r²SCAN+rVV10 is typically 20 to 30% too narrow, by our tests.", "With spin–orbit coupling a gap in r²SCAN+rVV10 is usually too narrow, so it needn't be nearer the real one than the gap without.", "The ground state's values with spin–orbit coupling are our DFT code's without it, plus the changes that VASP finds in r²SCAN, since our DFT code can't add it with our PAW files that hold 4f electrons in the core."], "caution": "The crystal's structure or ground state is in some doubt; see the notes after the results.", "structure": {"cell": {"a": 4.53, "c": 24.323}, "sites": [["K", "3a", 0, 0, 0], ["Sm", "3b", 0, 0, 0.5], ["Te", "6c", 0, 0, 0.2386]], "relaxed_in": "r²SCAN+rVV10", "starting_structure": "a calculated one from the Materials Project"}, "values": {"net_doping_per_cm3": [1e+18, 1e+19, 1e+20, 1e+21], "seebeck_coefficient_microvolt_per_K": {"300 K": [-528, -332, -151, -43], "600 K": [-622, -424, -232, -84], "900 K": [-675, -480, -285, -117]}, "seebeck_coefficient_with_scattering_by_density_of_states_microvolt_per_K": {"300 K": [-480, -284, -110, -17], "600 K": [-568, -370, -181, -42], "900 K": [-610, -422, -228, -70]}, "seebeck_coefficient_by_axis_microvolt_per_K": {"a": {"300 K": [-529, -332, -152, -46], "600 K": [-624, -427, -236, -89], "900 K": [-680, -485, -291, -124]}, "c": {"300 K": [-524, -328, -146, -30], "600 K": [-610, -412, -219, -57], "900 K": [-653, -456, -260, -80]}}, "conductivity_over_relaxation_time_1e18_per_ohm_m_s": {"300 K": [0.058, 0.58, 5.7, 48], "600 K": [0.054, 0.54, 5.3, 47], "900 K": [0.051, 0.51, 5.0, 45]}, "conductivity_over_relaxation_time_by_axis_1e18_per_ohm_m_s": {"a": {"300 K": [0.068, 0.68, 6.7, 59], "600 K": [0.065, 0.65, 6.4, 58], "900 K": [0.062, 0.62, 6.1, 57]}, "c": {"300 K": [0.038, 0.38, 3.7, 26], "600 K": [0.034, 0.34, 3.3, 24], "900 K": [0.029, 0.29, 2.8, 21]}}, "undoped_seebeck_coefficient_microvolt_per_K": {"600 K": -14, "900 K": -87}, "undoped_seebeck_coefficient_with_scattering_by_density_of_states_microvolt_per_K": {"600 K": 671, "900 K": 385}, "undoped_seebeck_coefficient_by_axis_microvolt_per_K": {"a": {"600 K": 88, "900 K": -26}, "c": {"600 K": -684, "900 K": -488}}, "undoped_conductivity_over_relaxation_time_1e18_per_ohm_m_s": {"600 K": 4.2e-05, "900 K": 0.0041}, "undoped_conductivity_over_relaxation_time_by_axis_1e18_per_ohm_m_s": {"a": {"600 K": 5.5e-05, "900 K": 0.0053}, "c": {"600 K": 1.7e-05, "900 K": 0.0016}}, "undoped_carriers_of_each_sign_per_cm3": {"600 K": 370000000000000.0, "900 K": 4.2e+16}, "fermi_level_above_the_conduction_band_bottom_eV": {"300 K": [-0.09, -0.03, 0.05, 0.25], "600 K": [-0.24, -0.12, 0.01, 0.23], "900 K": [-0.42, -0.24, -0.05, 0.21]}, "conductivity_mass_in_electron_masses": {"300 K": [0.48, 0.49, 0.5, 0.58], "600 K": [0.52, 0.52, 0.53, 0.6], "900 K": [0.55, 0.55, 0.56, 0.63]}, "seebeck_mass_in_electron_masses": {"300 K": [1.3, 1.3, 1.3, 1.5], "600 K": [1.3, 1.4, 1.4, 1.5], "900 K": [1.4, 1.4, 1.4, 1.5]}, "highest_power_factor_over_relaxation_time_1e10_W_per_m_K2_s": {"300 K": 13, "600 K": 36, "900 K": 63}, "doping_at_that_power_factor_per_cm3": {"300 K": 1e+20, "600 K": 4e+20, "900 K": 7e+20}, "seebeck_coefficient_at_that_power_factor_microvolt_per_K": {"300 K": -133, "600 K": -133, "900 K": -141}, "gap_of_these_bands_eV": 1.23}, "ground_state": {"method": "r²SCAN+rVV10", "program": "our DFT code", "energy_above_hull_meV_per_atom": 0, "magnetic_order_without_4f_moments": "none"}, "notes_on_the_results": {"notes": ["The bands have a gap of 1.23 eV, against a gap of 1.53 eV without spin–orbit coupling. The 4f electrons of Sm are held in the core. That leaves out their moments, which would scatter the carriers, and their levels, which may lie in the gap and trap them.", "Within 0.3 eV of their bottom, the conduction bands have minima at the zone-boundary point k = (0, 0.5, 1) (3 valleys). Here k is in the reciprocal axes of the conventional cell. Valleys with a barrier of under 15 meV between them count as one. Where two bands cross, the interpolation can make the crossing look like a valley.", "The sums count the calculated bands' states within 1.2 eV of the band edges, with BoltzTraP2's limit on the Fermi function's argument (fd._FD_XMAX) set to 60. For the second set, our script finds the mean squared velocity at each energy in bins of 0.005 meV, on up to eight randomly shifted k-meshes.", "BoltzTraP2 interpolated the bands from 401 k-points that symmetry leaves distinct, and misses further points near the edges by about 1 meV. The crystal's lattice planes lie up to 8.1 Å apart, so each k-point near a band edge was put on a line of 16 across the zone, at right angles to those planes. As a check, the sums were repeated with lines of half as many, and with a Fourier series that is smoother from one line to the next, each time with other random shifts. That changes the given tables of Seebeck coefficients and conductivities by 1% or less, with a coefficient's size taken as at least 86 μV/K and at most 500.", "The undoped values hang on the gap, and the coefficient above all on the assumption that electrons and holes have the same relaxation time. At 600 and 900 K the two sets disagree even in its sign, so the bands alone don't settle it. At 600 and 900 K they hold only for a perfect crystal, since a real one's defects can outnumber so few carriers. At 300 K so few carriers cross the gap that they aren't given.", "The remaining notes are on the crystal's structure and ground state.", "The ground state's band edges weren't searched for again with spin–orbit coupling, so its gap with that may be too wide."]}, "run_times": {"this_property": ["VASP, r²SCAN single point, 2 runs (4 atoms): 27 s (32 k-points, light settings) and 68 s (196 k-points) on 4 vCPUs (AMD EPYC).", "VASP, r²SCAN single point with band energies (4 atoms, 64 k-points, bands at 63 k-points): 75 s on 4 vCPUs (AMD EPYC).", "VASP, r²SCAN+SOC single point with band energies, 4 runs (4 atoms, 64 k-points): from 2.8 min (bands at 35 k-points) to 9.2 min (bands at 214 k-points) on 16 vCPUs, summing to 22 min.", "BoltzTraP2, band interpolation and Boltzmann transport, 3 runs (4 atoms, 6 bands): from 12 s (301 irreducible k-points) to 15 s (401 irreducible k-points) on 4 vCPUs (AMD EPYC), summing to 40 s.", "BoltzTraP2, band interpolation and search for valleys (4 atoms, 6 bands, 193 irreducible k-points): 3 s on 4 vCPUs (AMD EPYC).", "Together these used 6.2 vCPU-hours."]}}